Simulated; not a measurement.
{"formula": "GaSe", "space_group": "C2/m", "property": "point defect", "of": {"defect": "F on Se's site", "site": ["Se", "4i", 0.3423, 0, 0.9418]}, "method": {"name": "r²SCAN+rVV10 supercell at one k-point, searched from several starting structures in PBEsol, corrected for its size, and set against HSE06's band edges", "program": "VASP 6.6.1, with our DFT code for the band edges and the permittivity, and pydefect 0.10.1 for the correction"}, "notes": ["Charges from +1 to −3 were calculated, in a supercell of 48 atoms whose images lie 10.0 Å apart. There, at one mean-value k-point, away from Γ, VASP relaxed 22 defect structures with PBEsol, and then, with r²SCAN+rVV10, the best at each charge that the defect held. A relaxation stops, often at its first step in the second functional, once it is predicted to gain under 4 meV more in the first or 8 meV in the second, and that gain is counted. One that runs out of steps may have up to 50 meV left. The size correction (after Kumagai and Oba) uses a static permittivity of 6.2 to 11.2 by axis. Of three sites it is on the one that is lowest at a charge of +1, by 0.00 and 0.03 eV in PBEsol. Its other charges were started only there, and on another site its levels may differ.", "F₂ is taken as no richer than at 1000 K and 1 bar, and all else is at 0 K.", "The remaining notes are on the crystal's structure and ground state.", "The gap in r²SCAN+rVV10 is typically 20 to 30% too narrow, by our tests."], "caution": "Some of these results are doubtful; see the notes after them.", "values": {"host_band_gap_eV": 2.15, "stable_charges": [1, -1], "further_charges_may_be_stable": true, "transition_levels": [{"charges": "+1/-1", "above_valence_band_eV": 1.18, "below_conduction_band_eV": 0.98}], "formation_energy_with_fermi_level_at_valence_band_top_eV": {"+1": 0.59, "0": 1.85, "-1": 2.94, "-2": 5.25, "-3": 7.35}, "formation_energy_with_fermi_level_in_mid_gap_eV": 1.67, "growth_for_these_energies": {"favours_the_defect": "most", "chemical_potentials_from_elements_at_0_K_eV": {"F": -3.93, "Se": -1.32}, "in_equilibrium_with": ["elemental Ga", "solid GaF₃ from the Materials Project"]}, "capture_of_a_carrier": {"charge_before": -1, "captures": "hole", "zero_phonon_line_eV": 1.09, "relaxation_energy_eV": 0.69, "mean_phonon_energy_meV": null, "huang_rhys_factor": null, "classical_barrier_to_nonradiative_capture_eV": null, "emission_peak_if_radiative_eV": null, "emission_width_at_300_K_eV": null}}, "structure": {"cell": {"a": 16.601, "b": 3.757, "c": 9.818, "beta": 104.74}, "sites": [["Ga", "4i", 0.0665, 0, 0.0876], ["Ga", "4i", 0.2539, 0, 0.699], ["Ga", "4i", 0.3623, 0, 0.5754], ["Se", "4i", 0.0441, 0, 0.3296], ["Se", "4i", 0.3438, 0, 0.3202], ["Se", "4i", 0.3423, 0, 0.9418]], "relaxed_in": "r²SCAN+rVV10", "starting_structure": "a calculated one from the Alexandria database"}, "ground_state": {"method": "r²SCAN+rVV10", "program": "our DFT code", "energy_above_hull_meV_per_atom": 17, "magnetic_order": "none"}, "notes_on_the_results": {"notes": ["Aligned by the mean electrostatic potential, HSE06's valence-band top lies 0.21 eV below r²SCAN+rVV10's, and its conduction-band bottom 0.27 eV above r²SCAN+rVV10's, whose gap is 1.68 eV with the supercell's settings. Unless it is said below, a deep level stays put while those edges move, so its depth changes by that edge's shift.", "The level (+1/−1) takes more than one electron at once, but there the charge 0 lies 0.08 eV higher, so near that a negative U isn't shown.", "At a charge of +1, it has 2 Ga at 2.05 Å, where Se had 3 Ga at 2.47 Å (of which 1 Ga is now 2.76 Å away), and lies 0.9 Å off the site. At a charge of −1, it has 1 Ga at 1.85 Å, where Se had 3 Ga at 2.47 Å (of which 2 Ga are now 2.89 Å away), and lies 1.0 Å off the site.", "At a charge of −3 it or the atoms near it can rearrange, but the best such structure that was found misses being stable by 0.11 eV where it comes nearest: it has 1 Ga at 1.83 Å, where Se had 3 Ga at 2.47 Å (of which 2 Ga are now 3.35 to 3.39 Å away), and lies 1.4 Å off the site, and one Ga atom has moved 1.3 Å towards the defect's site.", "At a charge of −1 the defect can capture a hole from the valence-band top, which frees 1.09 eV. The atoms then rearrange, by 11.2 amu^½ Å in mass-weighted distance, and give 0.69 eV to phonons, so the emission peaks at 0.40 eV. Of that relaxation, 0.06 eV is the correction for the cell's size, mostly for the ions' polarisation beyond it. The motion and its forces are only those within the cell. An atom moves by 1.5 Å or more, so that distance is too long if a like site lies nearer. By the forces that set off that motion, the phonons' mean energy is 15 meV, and so the Huang–Rhys factor is 46. That makes the band 0.24 eV wide at half its height in the cold, and 0.45 eV at 300 K. The two states' parabolas cross 0.06 eV up, which is the classical barrier to capture without light. Any error in HSE06's gap passes into these energies. This capture is at the level (0/−1), 1.09 eV above the valence-band top and 1.06 eV below the conduction-band bottom. That isn't among the levels above, since the state at a charge of 0 misses being stable by 0.08 eV where it comes nearest. In that state, with one unpaired electron and 45% of the atoms' spin on one Ga, it has 2 Ga at 2.02 Å, where Se had 3 Ga at 2.47 Å (of which 1 Ga is now 2.76 Å away), and lies 1.0 Å off the site. One pair of parabolas doesn't describe so long a move, so the phonons' energy, the Huang–Rhys factor and the barrier can't be trusted. By these energies so much of what the capture frees goes to phonons that it would hardly give light, so its peak and width are only for information. In our tests in GaN, this method's emission peaks were 0.15 to 0.9 eV too low.", "The size correction reaches 2.0 eV, so the energy at a charge of −3 is less sure. Only the nearest neighbours are listed, so longer bonds may be left out.", "The remaining notes are on the crystal's structure and ground state.", "The crystal lies 17 meV per atom above another structure of this formula, a measured one (COD 2105478) in space group P-6m2."], "on_the_method": {"known_error": "Twenty donors' levels were 0.15 eV from measured ones on average, but the seven deeper than 0.1 eV were 0.4 off and the worst 1.4; formation energies were 0.5 eV off for Schottky and Frenkel pairs, nearly all in halides, and a like calculation of neutral oxygen vacancies was 0.8 eV off."}}, "run_times": {"this_property": ["Our DFT code, r²SCAN single point, 2 runs (12 atoms): 20 s (36 k-points) and 36 s (144 k-points) on 4 vCPUs (AMD EPYC).", "Our DFT code, r²SCAN single point with band energies (12 atoms, 36 k-points, bands at 61 k-points): 8 s on 16 vCPUs (AMD EPYC).", "Our DFT code, r²SCAN single point with band energies (12 atoms, 36 k-points, bands at 5 k-points): 16 s on 4 vCPUs (AMD EPYC).", "Our DFT code, HSE06 single point with band energies (12 atoms, 36 k-points, bands at 3 k-points): 1.9 min on 16 vCPUs (Intel Xeon).", "Our DFT code, r²SCAN single point with band energies (12 atoms, 60 k-points, bands at 4 k-points): 12 s on 4 vCPUs (Intel Xeon).", "Our DFT code, r²SCAN DFPT Γ-point phonons, permittivity and Born charges with their ground state (12 atoms, 60 k-points, further k-points of its own for the field's response): 95 s on 16 vCPUs (Intel Xeon).", "pydefect, finite-size charge corrections, 24 runs: 2 to 4 s each on 4 vCPUs, summing to 54 s.", "Its runs, timed or not, include those on the perfect crystal, and any on an element, but not those behind its hull of competing phases."]}}